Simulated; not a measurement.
{"formula": "MnSn2TeO8", "space_group": "Cmmm", "property": "Bader charges", "method": {"name": "r²SCAN+U (U = 1.7 eV on Mn), with Bader's analysis of the density", "program": "our DFT code", "known_error": "In our tests on over 100 crystals, our DFT code's and VASP's mean charges of an element differed by 0.01 e in the median, and by about 0.3 e at most, in perchlorates, where our DFT code's match a calculation with all the electrons."}, "notes": ["A Bader charge is not an oxidation state: in a salt it's usually smaller, and in an alloy it also counts how the atoms share the space.", "Our own script averages the atoms' charges, and gives any maximum of the density on a bond between two like atoms of a non-metal or metalloid to those atoms.", "Electrons between the atoms, as in an electride, count as an atom's unless the density has a maximum there.", "The values leave out spin–orbit coupling.", "The remaining notes are on the crystal's structure and ground state.", "r²SCAN+U can choose the wrong magnetic order, or give one to a crystal that really has none."], "caution": "The crystal's structure or ground state is in some doubt; see the notes after the results.", "values": {"mean_charges_e": {"Mn": 1.63, "Sn": 2.59, "Te": 3.44, "O": -1.28}, "mean_basin_volumes_Å3": {"Mn": 9.6, "Sn": 10.2, "Te": 8.6, "O": 13.1}}, "structure": {"cell": {"a": 6.674, "b": 6.681, "c": 6.418}, "sites": [["Mn", "2a", 0, 0, 0], ["Sn", "4l", 0, 0.5, 0.2448], ["Te", "2d", 0, 0, 0.5], ["O", "4g", 0.3073, 0, 0], ["O", "4h", 0.2972, 0, 0.5], ["O", "8n", 0, 0.1909, 0.2769]], "relaxed_in": "r²SCAN+U (U = 1.7 eV on Mn)", "starting_structure": "a calculated one from the Alexandria database"}, "ground_state": {"method": "r²SCAN+U", "program": "our DFT code", "energy_above_hull_meV_per_atom": 50, "magnetic_order": "antiferromagnetic", "kind_of_order_is_decided_in_this_method": false}, "notes_on_the_results": {"notes": ["The remaining notes are on the crystal's structure and ground state.", "The magnetic order is undecided, since the lowest states are too close to rank with confidence.", "The crystal comes out as a metal with its U, which suits insulators: a U favours moments, and an order of charges or orbitals that would open a gap can be missed."]}, "run_times": {"this_property": ["Our DFT code, r²SCAN+U single point with Bader charges (24 atoms, 320 k-points, spin-polarised): 78 s on 16 vCPUs (AMD EPYC)."]}}